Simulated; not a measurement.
{"subject": "Diffusion of one Mn adatom on bare ZrN(100)", "series": ["Adatoms on bare ZrN(100), in which the adatom changes", "Mn adatoms on bare faces of compounds and semiconductors, in which the substrate changes"], "substrate": "The cell has Zr₃₆N₃₆ and one adatom, in 9.71 × 9.71 Å at 90°, and is 22.4 Å high. The slab was cut from the bulk crystal, with 4 atomic layers. The lowest 2 are held at the bulk's places. Its lattice constants are r²SCAN+rVV10's. The clean slab was relaxed in each semilocal method, also from one random shake, which found nothing lower by over 0.02 eV.", "method": {"r²SCAN+rVV10": "Plane-wave PAW in the DFT code, with a cutoff of 510 eV (the middle of a smooth one), 3 × 3 k-points centred on Γ, Gaussian smearing of 0.15 eV extrapolated to zero, and a dipole correction. Spin is collinear, with a free moment. Each site and saddle is converged to 0.03 eV/Å on DFT's own forces, and each saddle's DFT curvature along its path is negative or nearly zero, unless a doubt says otherwise. Forces had an SCF tolerance of 1e-6 eV an atom, which is looser than the default. Each energy had the default, and the program's search for lower electronic states.", "rev-vdW-DF2": "Converged in the same way in the same cell, with a cutoff of 510 eV. Its points began at r²SCAN+rVV10's, and it had no search of its own for other sites or paths.", "RPBE": "Converged in the same way in the same cell, with a cutoff of 510 eV. Its points began at r²SCAN+rVV10's, and it had no search of its own for other sites or paths.", "search": "The learned potential PET-OMat-S v1.0.0, corrected to this case's 29 r²SCAN+rVV10 points, proposed the structures. From 6 unlike places it found 2 sites and traced 1 path between sites. Exchange with the surface's atoms isn't covered. Every energy here is DFT's, but which sites a saddle joins, and the stability of each point in other directions, rest on that corrected potential.", "left_out": "The energies have no zero-point or thermal part, and no spin–orbit coupling. The cell is neutral, and the surface has no defects but those named."}, "known_errors": ["Against 87 measured barriers on flat faces, mostly of metals, r²SCAN+rVV10's median error is 26% (0.08 eV), more often too high than too low, which misses our mark of 20%. Between cases that share an adatom or a substrate and differ by over 0.1 eV, it has the right order in 169 of 186 pairs, with a mean error of 47% of the mean difference. The measurements have errors too, and those of different laboratories sometimes differ severalfold. Only 9 of them aren't on metals (Ge(001), Si(001), TiO2(110), graphene), and there the median error is 31% (0.09 eV), or 26% in PBEsol.", "Against 26 measured adsorption energies of metal atoms, nearly all on metals, r²SCAN+rVV10's median error is 26% (0.53 eV; always guessing the measured median gives 15%), and it binds too strongly in 21. That misses our mark of 10%.", "A harder search from other starts, begun on another potential, was made for 19 random cases of this sort (4 slower ones, on the less symmetric faces above all, had not ended, and may do worse). It changed 1 of 18 barriers by over 0.03 eV (+0.12 eV), and 3 more had a value in only one of the searches. Rearranged structures are only met by chance, and it met one over 0.1 eV below the usual search's lowest in 4 of those cases. In one its lowest site was 0.1 eV (3%) lower.", "Thicker or wider slabs of this sort weren't tried with an adatom."], "meanings": "An adsorption energy is from the clean slab and the free atom, and is negative where the atom binds. A barrier for hopping is the highest saddle on the lowest route that was found from the adatom's lowest site to a copy of it, less that site's energy. A structure counts as rearranged, and not as a site, if an atom of the slab has left its place, or if the adatom lies over 2 Å below where it would touch the slab from above (by covalent radii).", "doubts": ["Some of these results are doubtful; see the notes after them."], "energies_eV": {"barrier for hopping, in the easiest direction": {"r²SCAN+rVV10": 0.621, "rev-vdW-DF2": 0.596, "RPBE": 0.458}, "adsorption energy": {"r²SCAN+rVV10": -2.1, "rev-vdW-DF2": -1.976, "RPBE": -1.462}}, "agreement_between_methods": ["The barrier for hopping spans 0.163 eV among these 3 methods, or 29% of their mean size.", "The adsorption energy spans 0.638 eV among these 3 methods, or 35% of their mean size.", "They agree on the sign of each energy that more than one of them gives."], "rates_per_second": {"about": "At 25, 100, 250 and 400 °C, for crossing one copy of that saddle from the site that its barrier counts from, by transition-state theory with no tunnelling or recrossing. Every method takes r²SCAN+rVV10's prefactors, which treat the adatom alone, on a held slab, as a quantum harmonic oscillator. The prefactors haven't been checked against measurements, and an error of 0.1 eV in a barrier changes a rate 49-fold at 25 °C and 5.6-fold at 400 °C.", "hopping, in the easiest direction": {"prefactor": "4.7e12, 4.6e12, 4.6e12, 4.5e12 (from vibrations of 2.9, 2.9 and 5.6 THz at the site, and 3.1 and 3.4 THz across the saddle)", "r²SCAN+rVV10": "1.5e2, 1.9e4, 4.8e6, 1.0e8", "rev-vdW-DF2": "3.9e2, 4.1e4, 8.3e6, 1.6e8", "RPBE": "8.4e4, 3.0e6, 1.8e8, 1.7e9", "fastest_over_slowest": "5.7e2, 1.6e2, 37, 17"}}, "routes_in_r²SCAN+rVV10": {"barrier for hopping, in the easiest direction": "Routes of this height span the whole plane. On the corrected potential one of them has 1 move, of 3.2 Å, and advances by (-3.2, 0.0) Å."}, "sites_and_saddles_in_r²SCAN+rVV10": {"lowest site": {"nearest_neighbours_A": "1 N at 2.04, 4 Zr at 3.08", "height_over_the_clean_slab's_outermost_atom_A": 1.96, "most_displaced_atom_of_the_slab": "N, by 0.08 Å", "adatom's_Bader_charge_e": -0.16, "adatom's_Hirshfeld_moment_muB": 4.68, "cell's_moment_muB": 4.37, "change_in_the_work_function_eV": 1.0, "atoms_around_the_adatom_A": "Mn 0.00 0.00 0.00; N 0.00 0.00 -2.04; Zr -1.64 -1.64 -2.03; Zr 1.64 -1.64 -2.03; Zr -1.64 1.64 -2.03; Zr 1.64 1.64 -2.03; N 0.00 -3.27 -2.01; N -3.27 0.00 -2.01; N 3.27 0.00 -2.01; N 0.00 3.27 -2.01"}, "saddle of the hop": {"energy_over_the_lowest_site_eV": 0.621, "nearest_neighbours_A": "1 N at 2.89, 1 N at 2.90, 1 Zr at 2.91, 1 Zr at 2.92", "height_over_the_clean_slab's_outermost_atom_A": 2.35, "most_displaced_atom_of_the_slab": "Zr, by 0.10 Å", "adatom's_Bader_charge_e": -0.19, "adatom's_Hirshfeld_moment_muB": 4.63, "cell's_moment_muB": 4.28, "change_in_the_work_function_eV": 0.72, "adatom's_rough_share_of_the_motion_along_the_path": 0.98, "atoms_around_the_adatom_A": "Mn 0.00 0.00 0.00; N -1.64 0.00 -2.38; N 1.64 0.00 -2.38; Zr 0.00 -1.66 -2.40; Zr 0.00 1.67 -2.39; N -1.62 -3.24 -2.36; N 1.63 -3.24 -2.36; N -1.62 3.25 -2.36; N 1.63 3.25 -2.36"}}, "clean_surface": {"work_function_eV": {"r²SCAN+rVV10": 2.27, "rev-vdW-DF2": 2.72, "RPBE": 2.16}, "top_layer's_d_band_centre_from_the_Fermi_level_eV": {"r²SCAN+rVV10": {"Zr": 1.39}}}, "free_atom": {"moment_muB": {"r²SCAN+rVV10": 5.0, "rev-vdW-DF2": 5.0, "RPBE": 5.0}}, "notes_on_the_results": {"doubts": ["For the lowest site, saddle of the hop and clean slab, the program warned in r²SCAN+rVV10 that some electron density remains in the middle of the vacuum.", "For the lowest site, saddle of the hop and clean slab, the program warned in rev-vdW-DF2 that some electron density remains in the middle of the vacuum.", "For the lowest site, saddle of the hop and clean slab, the program warned in RPBE that some electron density remains in the middle of the vacuum."]}, "run_times": ["r²SCAN+rVV10 relaxation of a clean slab (72 atoms): 314 s on 16 vCPUs (AMD EPYC).", "search for sites and paths on the learned potential PET-OMat-S v1.0.0 (73 atoms): 92 s on 8 vCPUs (Intel Xeon).", "r²SCAN+rVV10 single points that steer the search in the DFT code, 4 runs (73 atoms): 13 to 34 s each on one H100.", "search for sites and paths on the learned potential PET-OMat-S v1.0.0, corrected to the DFT points so far, 3 runs (73 atoms): 103 to 169 s each on 8 vCPUs (AMD EPYC, Intel Xeon).", "r²SCAN+rVV10 points that settle a minimum, and its search for lower states, in the DFT code (73 atoms): 47 s on one H100.", "r²SCAN+rVV10 points that settle a saddle, and its search for lower states, in the DFT code, 2 runs (73 atoms): 122 to 169 s each on one H100.", "r²SCAN+rVV10 single point of a clean slab, with the search for lower states, in the DFT code (72 atoms): 300 s on 16 vCPUs (AMD EPYC).", "r²SCAN+rVV10 states of a free atom in the DFT code (1 atoms): 39 s on 8 vCPUs (AMD EPYC).", "r²SCAN+rVV10 single points for the adatom's vibrations in the DFT code, 2 runs (73 atoms): 31 to 35 s each on one H100.", "rev-vdW-DF2 relaxation of a clean slab, 2 runs (72 atoms): 18 to 188 s each on 16 vCPUs (AMD EPYC).", "rev-vdW-DF2 single point of a clean slab, with the search for lower states, in the DFT code (72 atoms): 168 s on 16 vCPUs (AMD EPYC).", "rev-vdW-DF2 states of a free atom in the DFT code (1 atoms): 78 s on 8 vCPUs (Intel Xeon).", "rev-vdW-DF2 points that settle a minimum, and its search for lower states, in the DFT code (73 atoms): 31 s on one H100.", "rev-vdW-DF2 points that settle a saddle, and its search for lower states, in the DFT code (73 atoms): 127 s on one H100.", "RPBE relaxation of a clean slab, 2 runs (72 atoms): 15 to 161 s each on 16 vCPUs (AMD EPYC).", "RPBE single point of a clean slab, with the search for lower states, in the DFT code (72 atoms): 232 s on 16 vCPUs (AMD EPYC).", "RPBE states of a free atom in the DFT code (1 atoms): 37 s on 8 vCPUs (Intel Xeon).", "RPBE points that settle a minimum, and its search for lower states, in the DFT code (73 atoms): 26 s on one H100.", "RPBE points that settle a saddle, and its search for lower states, in the DFT code (73 atoms): 101 s on one H100."]}